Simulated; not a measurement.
{"property": "core-level binding energies and their shifts (XPS)", "surface": "bare Ru(0001)", "series": ["Core levels after adsorption of compounds of Hf on bare Ru(0001), changing the ligands", "Core levels after adsorption of HfCp(NMe2)3 on the close-packed faces of bare metals, changing the metal", "Core levels after adsorption of HfCp(NMe2)3 on the metals, nitrides and oxides that meet in selective deposition, changing the surface", "Core levels after adsorption of HfCp(NMe2)3 on Ru(0001), changing how the surface is ended"], "slab": "The slab was cut from the bulk crystal, with 4 atomic layers. The lowest 2 are held at the bulk's places. Here its cell has 64 Ru, Hf, 11 C, 23 H and 3 N in all, on 1.01 nm², which makes 0.99 of the added species per nm².", "definition": "A binding energy is the energy that takes one electron out of that atom's core shell, with the other electrons relaxed and the nuclei held, as in the main line of an X-ray photoelectron spectrum (XPS). It counts from the Fermi level. For a shift from a gas, the clean face's work function is added. A shift is this line less the other, so that a positive one is a higher binding energy. Its initial-state part is the change in the depth of the shell's Kohn–Sham level without a hole, and its final-state part is the rest, which is negative where the hole is better screened. Satellites, multiplets and vibrations are left out.", "method": "Plane-wave PAW DFT in VASP 6.6.1, in r²SCAN, RPBE and PBEsol, all on that one structure, with a cutoff of 450 eV, real-space projectors, Gaussian smearing of 0.15 eV, a shifted 3×3 mesh, and the Coulomb kernel cut off across the vacuum. The PAW files are Ru, Hf_sv_GW, C, H and N_GW. Each energy is the difference of two self-consistent total energies, with and without the hole (ΔSCF). The hole is spherical and has no spin, and the rest of the core is frozen. The runs have no spin. The electron goes to the Fermi level. Our own classical correction, for a charge and its mirror image with the calculated dipole, takes out the repulsion of the hole's periodic images. Charges are Bader's, from critic2, and count the hole's own. They're only a rough guide to a shift, since a hole makes its atom's basin swell, and the border between two atoms of one element moves easily. So a species' gain of Bader electrons overstates what the hole draws from the slab, most of all where its atom is bonded to the surface. A bond here is a distance within about 0.4 Å of the sum of two covalent radii.", "scale": "The calculation gives only differences, so each functional is made to match one measured line of each element, which no shift depends on: Hf 4f7/2 at 14.2 eV from the Fermi level in hafnium (as given by the X-Ray Data Booklet); N 1s at 405.52 eV in NH3 gas (as given by Jana and Herbert, 2023); C 1s at 290.84 eV in CH4 gas (as given by Wang and Chong, 2025); Ru 3d5/2 at 280 eV from the Fermi level in ruthenium (as given by the X-Ray Data Booklet).", "known_errors": "Our lab check was on faces of metals, clean and with atoms or small molecules. r²SCAN missed 19 measured shifts of the substrate's own top atoms by 0.07 eV on average, or 20% of their mean size (RPBE by 0.06 eV and PBEsol by 0.06 eV), and by 0.1 at most, and had the right sign in 15 of the 15 of 0.2 eV or more. It missed 34 binding energies by 0.20 eV on average, or 0.05% (RPBE by 0.26 eV and PBEsol by 0.27 eV), and by 0.7 at most. In a change of those from one species or surface to another it missed by 0.29 eV, or 23% of the changes' mean size. That met our own marks. It had no case like this one, with such a species on this sort of substrate, so these values' errors may be larger. A transition metal's own line in a compound is less sure: r²SCAN missed 6 measured shifts of Ti, Cr, Fe and Co between gases by 0.45 eV on average, or 18% (HSE06 by 0.30 eV). The scale of Hf is set in a metallic crystal, and carries over to other materials less well. On such scales r²SCAN's binding energies of gases were off from measurements by -0.1 to +0.1 eV for Sn, -1.2 to -0.3 eV for Ti, -1.1 to -0.3 eV for Cr, +0.3 to +0.4 eV for Fe and +0.2 to +0.9 eV for Co (at most 0.3%), and no other element was tested. A distance between such a line and another element's has that error too, and shifts between like compounds should be surer. On the molecules by which we chose the PAW files, r²SCAN's shifts differed on average from those of all-electron PySCF, whose whole core relaxes, by 0.04 eV for Hf (2%; 3 molecules; 0.25 eV in the final-state part alone), 0.04 eV for N (1%; 8 molecules; 0.02 eV in the final-state part alone), 0.05 eV for C (1%; 10 molecules; 0.03 eV in the final-state part alone) and 0.34 eV for Ru (5%; 3 molecules; 0.07 eV in the final-state part alone). In tests on Al, Cu or Ru, a line moved by 0.02 eV on average and 0.07 at most with the holes twice as far apart, at the same coverage (6 holes, in PBEsol); by 0.01 eV on average and 0.02 at most with a finer k-mesh (6 holes, in PBEsol); by 0.04 eV on average and 0.14 at most with a cutoff of 600 eV and exact projectors (6 holes, in r²SCAN). At the top of a tall species the holes' distance moved one by 0.11 eV. No thicker slab of a metal was tested. No shift of a surface species from a free molecule was checked against measurements, and such a one also has the error of the face's vacuum level. The lines are for this coverage, and include the field of the species in the other cells. In three PBEsol tests outside metals, a quarter of the coverage moved a line by 0.14 to 0.37 eV, or 14 to 27% of the species' change to the vacuum level. A line also depends on its structure: bonds 0.02 Å shorter moved one molecule's Hf 4f by 0.22 eV.", "doubts_on_the_structure": ["It counts as whole, but has 4 Hf–C bonds stretched by over 18%, and so has gone part of the way to a reaction."], "not_calculated": "The lines of 1 further sort of atom in or beside the species.", "substrate": {"about": "Its own lines are of a hole in a supercell of 96 atoms of the bulk crystal, at the slab's calculated lattice. The scales' crystals have lattices of their own, so even a pure metal's line can differ a little from the one that sets its scale.", "binding_energy_eV": {"Ru 3d5/2": {"r²SCAN": 279.99, "RPBE": 280.0, "PBEsol": 279.99}}, "clean_face's_work_function_eV": {"r²SCAN": 5.05, "RPBE": 4.87, "PBEsol": 5.17}, "work_function_with_the_species_in_r²SCAN_eV": 3.11}, "lines": [{"line": "Hf 4f7/2", "atom": "Hf1", "which_is": "Hf in HfCp(NMe2)3, bonded to H, 3 N and C, and to 2 Ru of the surface", "atoms_like_it_with_itself": 1, "bond_lengths_ang": {"H": [2.04], "N": [2.1, 2.1, 2.12], "C": [2.4], "surface Ru": [2.72, 2.84]}, "height_over_the_clean_face's_outermost_heavy_atom_ang": 2.4, "binding_energy_eV": {"r²SCAN": 15.18, "RPBE": 15.06, "PBEsol": 14.94}, "shifts": [{"from": "free HfCp(NMe2)3's Hf bonded to 3 N and 5 C", "eV": {"r²SCAN": -0.22, "RPBE": -0.31, "PBEsol": -0.05}, "initial-state_part_in_r²SCAN_eV": 2.04, "final-state_part_in_r²SCAN_eV": -2.26}], "in_r²SCAN": {"bader_charge_without_and_with_the_hole_e": [2.13, 1.91], "species'_gain_of_bader_electrons_with_the_hole": 1.03, "correction_for_the_hole's_images_already_included_eV": -0.01}}, {"line": "N 1s", "atom": "N2", "which_is": "N in HfCp(NMe2)3, bonded to 2 C and Hf, and to Ru of the surface", "atoms_like_it_with_itself": 2, "bond_lengths_ang": {"C": [1.46, 1.47], "Hf": [2.1], "surface Ru": [2.27]}, "height_over_the_clean_face's_outermost_heavy_atom_ang": 2.4, "binding_energy_eV": {"r²SCAN": 398.71, "RPBE": 398.72, "PBEsol": 398.85}, "shifts": [{"from": "free HfCp(NMe2)3's N bonded to 2 C and Hf (the mean of 3 such atoms, at 402.88 eV in r²SCAN, which lie from 402.71 to 402.98)", "eV": {"r²SCAN": 0.88, "RPBE": 0.76, "PBEsol": 0.94}, "initial-state_part_in_r²SCAN_eV": 3.07, "final-state_part_in_r²SCAN_eV": -2.19}], "in_r²SCAN": {"bader_charge_without_and_with_the_hole_e": [-1.23, -1.19], "species'_gain_of_bader_electrons_with_the_hole": 0.68, "correction_for_the_hole's_images_already_included_eV": -0.01}}, {"line": "C 1s", "atom": "C3", "which_is": "C in HfCp(NMe2)3, bonded to H and 2 C, and to 2 Ru of the surface", "atoms_like_it_with_itself": 1, "bond_lengths_ang": {"H": [1.08], "C": [1.45, 1.46], "surface Ru": [2.42, 2.54]}, "height_over_the_clean_face's_outermost_heavy_atom_ang": 2.1, "binding_energy_eV": {"r²SCAN": 284.37, "RPBE": 284.38, "PBEsol": 284.5}, "shifts": [{"from": "free HfCp(NMe2)3's C bonded to H, 2 C and Hf", "eV": {"r²SCAN": -0.52, "RPBE": -0.6, "PBEsol": -0.32}, "initial-state_part_in_r²SCAN_eV": 2.19, "final-state_part_in_r²SCAN_eV": -2.71}], "in_r²SCAN": {"bader_charge_without_and_with_the_hole_e": [-0.18, -1.2], "species'_gain_of_bader_electrons_with_the_hole": 0.89, "correction_for_the_hole's_images_already_included_eV": 0.0}}, {"line": "C 1s", "atom": "C4", "which_is": "C in HfCp(NMe2)3, bonded to H and 2 C, and to Ru of the surface", "atoms_like_it_with_itself": 3, "bond_lengths_ang": {"H": [1.08], "C": [1.43, 1.49], "surface Ru": [2.19]}, "height_over_the_clean_face's_outermost_heavy_atom_ang": 2.1, "binding_energy_eV": {"r²SCAN": 284.2, "RPBE": 284.22, "PBEsol": 284.33}, "shifts": [{"from": "free HfCp(NMe2)3's C bonded to H, 2 C and Hf", "eV": {"r²SCAN": -0.68, "RPBE": -0.74, "PBEsol": -0.47}, "initial-state_part_in_r²SCAN_eV": 1.94, "final-state_part_in_r²SCAN_eV": -2.62}], "in_r²SCAN": {"bader_charge_without_and_with_the_hole_e": [-0.14, -1.17], "species'_gain_of_bader_electrons_with_the_hole": 0.89, "range_of_the_like_atoms'_initial-state_shifts_from_this_one_eV": [-0.13, 0.01], "correction_for_the_hole's_images_already_included_eV": 0.0}}, {"line": "C 1s", "atom": "C5", "which_is": "C in HfCp(NMe2)3, bonded to H, 2 C and Hf, and to Ru of the surface", "atoms_like_it_with_itself": 1, "bond_lengths_ang": {"H": [1.12], "C": [1.49, 1.51], "Hf": [2.4], "surface Ru": [2.22]}, "height_over_the_clean_face's_outermost_heavy_atom_ang": 2.2, "binding_energy_eV": {"r²SCAN": 284.5, "RPBE": 284.54, "PBEsol": 284.66}, "shifts": [{"from": "free HfCp(NMe2)3's C bonded to H, 2 C and Hf", "eV": {"r²SCAN": -0.4, "RPBE": -0.43, "PBEsol": -0.16}, "initial-state_part_in_r²SCAN_eV": 2.09, "final-state_part_in_r²SCAN_eV": -2.49}], "in_r²SCAN": {"bader_charge_without_and_with_the_hole_e": [-0.3, -1.14], "species'_gain_of_bader_electrons_with_the_hole": 0.89, "correction_for_the_hole's_images_already_included_eV": -0.01}}, {"line": "N 1s", "atom": "N6", "which_is": "N in HfCp(NMe2)3, bonded to 2 C and Hf", "atoms_like_it_with_itself": 1, "bond_lengths_ang": {"C": [1.45, 1.45], "Hf": [2.1]}, "height_over_the_clean_face's_outermost_heavy_atom_ang": 4.5, "doubt": "With a hole in every cell the work function is under 2 eV, so the species probably draws too many electrons. In one such test, putting the holes twice as far apart cut those by 30%, and the line by 0.11 eV. The hole draws much of an electron from the slab, although it lies over 4 Å above the surface. That state may be weak in a spectrum, whose main line would then lie higher.", "binding_energy_eV": {"r²SCAN": 398.17, "RPBE": 398.16, "PBEsol": 398.3}, "shifts": [{"from": "free HfCp(NMe2)3's N bonded to 2 C and Hf (the mean of 3 such atoms, at 402.88 eV in r²SCAN, which lie from 402.71 to 402.98)", "eV": {"RPBE": 0.2, "PBEsol": 0.39}, "initial-state_part_in_r²SCAN_eV": 1.94, "final-state_part_in_r²SCAN_eV": -1.6}], "in_r²SCAN": {"bader_charge_without_and_with_the_hole_e": [-1.29, -1.19], "species'_gain_of_bader_electrons_with_the_hole": 0.8, "correction_for_the_hole's_images_already_included_eV": -0.16}}, {"line": "C 1s", "atom": "C7", "which_is": "C in HfCp(NMe2)3, bonded to 3 H and N", "atoms_like_it_with_itself": 6, "bond_lengths_ang": {"H": [1.09, 1.1, 1.1], "N": [1.46]}, "height_over_the_clean_face's_outermost_heavy_atom_ang": 3.0, "binding_energy_eV": {"r²SCAN": 285.73, "RPBE": 285.66, "PBEsol": 285.6}, "shifts": [{"from": "free HfCp(NMe2)3's C bonded to 3 H and N", "eV": {"r²SCAN": 0.02, "RPBE": -0.14, "PBEsol": 0.04}, "initial-state_part_in_r²SCAN_eV": 2.15, "final-state_part_in_r²SCAN_eV": -2.13}], "in_r²SCAN": {"bader_charge_without_and_with_the_hole_e": [0.31, -0.81], "species'_gain_of_bader_electrons_with_the_hole": 0.64, "range_of_the_like_atoms'_initial-state_shifts_from_this_one_eV": [-0.24, 0.28], "correction_for_the_hole's_images_already_included_eV": -0.02}}, {"line": "Ru 3d5/2", "atom": "Ru8", "which_is": "surface Ru bonded to 9 Ru, and to 2 C of the species", "atoms_like_it_with_itself": 2, "bond_lengths_ang": {"Ru": "2.61 to 2.77", "species C": [2.19, 2.21]}, "height_over_the_clean_face's_outermost_heavy_atom_ang": 0.1, "binding_energy_eV": {"r²SCAN": 279.7, "RPBE": 279.73, "PBEsol": 279.73}, "shifts": [{"from": "the substrate's own line", "eV": {"r²SCAN": -0.3, "RPBE": -0.27, "PBEsol": -0.27}, "initial-state_part_in_r²SCAN_eV": -0.36, "final-state_part_in_r²SCAN_eV": 0.06}], "in_r²SCAN": {"bader_charge_without_and_with_the_hole_e": [0.09, -0.22], "correction_for_the_hole's_images_already_included_eV": 0.0}}, {"line": "Ru 3d5/2", "atom": "Ru9", "which_is": "surface Ru bonded to 9 Ru, and to C and Hf of the species", "atoms_like_it_with_itself": 1, "bond_lengths_ang": {"Ru": "2.67 to 2.79", "species C": [2.22], "species Hf": [2.72]}, "height_over_the_clean_face's_outermost_heavy_atom_ang": 0.1, "binding_energy_eV": {"r²SCAN": 279.69, "RPBE": 279.71, "PBEsol": 279.71}, "shifts": [{"from": "the substrate's own line", "eV": {"r²SCAN": -0.31, "RPBE": -0.29, "PBEsol": -0.28}, "initial-state_part_in_r²SCAN_eV": -0.36, "final-state_part_in_r²SCAN_eV": 0.05}], "in_r²SCAN": {"bader_charge_without_and_with_the_hole_e": [-0.1, -0.35], "correction_for_the_hole's_images_already_included_eV": 0.0}}, {"line": "Ru 3d5/2", "atom": "Ru10", "which_is": "surface Ru bonded to 9 Ru, and to N and Hf of the species", "atoms_like_it_with_itself": 1, "bond_lengths_ang": {"Ru": "2.63 to 2.85", "species N": [2.23], "species Hf": [2.84]}, "height_over_the_clean_face's_outermost_heavy_atom_ang": 0.1, "binding_energy_eV": {"r²SCAN": 279.8, "RPBE": 279.8, "PBEsol": 279.82}, "shifts": [{"from": "the substrate's own line", "eV": {"r²SCAN": -0.2, "RPBE": -0.19, "PBEsol": -0.17}, "initial-state_part_in_r²SCAN_eV": -0.21, "final-state_part_in_r²SCAN_eV": 0.01}], "in_r²SCAN": {"bader_charge_without_and_with_the_hole_e": [-0.02, -0.28], "correction_for_the_hole's_images_already_included_eV": 0.0}}, {"line": "Ru 3d5/2", "atom": "Ru11", "which_is": "surface Ru bonded to 9 Ru, and to C of the species", "atoms_like_it_with_itself": 1, "bond_lengths_ang": {"Ru": "2.57 to 2.74", "species C": [2.54]}, "height_over_the_clean_face's_outermost_heavy_atom_ang": 0.0, "binding_energy_eV": {"r²SCAN": 279.57, "RPBE": 279.59, "PBEsol": 279.61}, "shifts": [{"from": "the substrate's own line", "eV": {"r²SCAN": -0.43, "RPBE": -0.41, "PBEsol": -0.38}, "initial-state_part_in_r²SCAN_eV": -0.35, "final-state_part_in_r²SCAN_eV": -0.08}], "in_r²SCAN": {"bader_charge_without_and_with_the_hole_e": [0.01, -0.27], "correction_for_the_hole's_images_already_included_eV": 0.0}}], "agreement_of_the_functionals": {"shifts_whose_sign_they_agree_on": 9, "shifts_whose_sign_they_disagree_on": 0, "other_shifts_within_0.1_eV_of_zero_in_one_or_more": 2, "their_mean_span": "0.16 eV, or 41% of the shifts' mean size"}, "clean_face's_top_atoms'_binding_energies_in_r²SCAN_eV": ["Ru bonded to 9 Ru, 0.0 Å deep: 279.65", "Ru bonded to 12 Ru, 2.0 Å deep: 280.16"], "structure": {"about": "In Å, with z along the outward normal. The atoms with lines are numbered, and the rest of the species and the slab's nearest atoms follow.", "cell_ang": [[10.788, 0.0, 0.0], [-5.394, 9.343, 0.0], [0.0, 0.0, 23.0]], "atoms": ["Hf1 0.00 0.00 0.00", "N2 1.91 0.85 -0.06", "C3 0.48 -4.74 -0.36", "C4 -1.19 -3.10 -0.29", "C5 0.11 -2.38 -0.25", "N6 -0.23 -0.31 2.07", "C7 2.30 2.11 0.56", "Ru8 -1.34 -3.79 -2.36", "Ru9 0.08 -1.48 -2.29", "Ru10 -1.35 0.92 -2.32", "Ru11 0.06 -6.14 -2.44", "C 1.16 -3.46 -0.31", "C -0.96 -4.51 -0.31", "H 2.09 -3.35 0.23", "H 0.26 -1.89 0.74", "H -2.10 -2.68 0.13", "H -1.65 -5.24 0.07", "H 0.92 -5.65 0.03", "C 2.86 -0.17 0.41", "H 2.26 2.04 1.65", "H 3.34 2.33 0.28", "H 1.67 2.93 0.21", "H 2.83 -0.24 1.51", "H 3.88 0.06 0.09", "H 2.62 -1.16 -0.01", "C -0.17 0.93 2.82", "C -0.52 -1.40 2.97", "H -1.12 1.15 3.33", "H 0.61 0.91 3.59", "H 0.05 1.79 2.17", "H 0.26 -1.50 3.75", "H -1.47 -1.24 3.50", "H -0.59 -2.35 2.44", "C -1.70 2.61 0.28", "N -1.73 1.22 -0.14", "C -2.93 0.58 0.38", "H -1.95 2.70 1.35", "H -2.45 3.22 -0.27", "H -0.73 3.07 0.09", "H -3.01 0.73 1.47", "H -3.85 1.00 -0.09", "H -2.94 -0.49 0.17", "Ru 1.43 -3.82 -2.38", "Ru -2.61 3.22 -2.49", "Ru 1.50 0.89 -2.30", "Ru -4.00 0.86 -2.46", "Ru 2.80 -1.49 -2.46", "Ru 0.07 -7.71 -4.47", "Ru -1.27 -5.37 -4.51", "Ru 1.41 -5.37 -4.51", "Ru -2.63 -3.02 -4.50", "Ru -2.62 1.63 -4.51", "Ru -2.67 -1.49 -2.45", "Ru 0.07 -3.03 -4.50", "Ru 1.40 -0.69 -4.46", "Ru 0.08 1.63 -4.47", "Ru -1.25 -8.47 -2.47", "Ru -1.26 -0.69 -4.47", "Ru -4.02 -3.81 -2.45", "Ru -2.64 -6.13 -2.47", "Ru 0.09 3.24 -2.46", "Ru -5.32 -1.48 -2.46", "Ru -6.65 -3.81 -2.46"]}, "run_times": ["the ground state of a slab in VASP, in PBEsol and then RPBE and then r²SCAN (102 atoms): 3,926 s on 16 vCPUs (AMD EPYC).", "a core hole of a slab in VASP, in PBEsol and then RPBE and then r²SCAN, 11 runs (102 atoms): 1,657 to 3,099 s each on 16 vCPUs (AMD EPYC, Intel Xeon)."]}